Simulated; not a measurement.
{"formula": "YbVO4", "space_group": "I4_1/amd", "property": "a calculation that gave no result", "of": "the optical frequencies, with the atoms that move in each", "method": {"name": "lattice dynamics at Γ, starting from the crystal as relaxed in r²SCANh", "program": "our DFT code", "in_general": "The harmonic frequencies at the zone centre of the primitive cell are calculated in the ground state's own method and magnetic order, for a metal or an insulator. They leave out the longitudinal shift, anharmonicity and the rest of the zone, so they can't show that a crystal is stable. Against 15 or more crystals' measurements, r²SCAN's and HSE06's highest frequency was typically 2 or 3% off, more if soft. Our DFT code gives the force constants, or VASP the forces on displaced atoms, from which our own scripts take them. The scripts impose the crystal's symmetry and the acoustic sum rule, and find the modes."}, "notes": ["Its times may leave out other runs that it had begun."], "structure": {"origin_choice": 2, "cell": {"a": 7.025, "c": 6.22}, "sites": [["Yb", "4a", 0, 0.75, 0.125], ["V", "4b", 0, 0.25, 0.375], ["O", "16h", 0, 0.064, 0.2006]], "relaxed_in": "r²SCANh", "starting_structure": "a calculated one from the Materials Project"}, "notes_on_the_results": {"notes": ["The electrons changed their state as the atoms were moved, so the forces give no frequencies."]}, "run_times": {"this_calculation": ["Our DFT code, r²SCANh finite-difference Γ-point phonons with their ground state, stopped by an error (24 atoms, 16 k-points, spin-polarised): 8.0 h on 32 vCPUs (AMD EPYC)."]}}